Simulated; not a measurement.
{"formula": "ScFe2", "space_group": "P6_3/mmc", "property": "Raman spectrum", "method": {"name": "harmonic modes at Γ, from force constants by displacements in r²SCAN", "program": "The DFT code, with our own scripts for the modes and their symmetries", "known_error": "In our tests on 8 metals, half of 23 measured Raman lines were met within 2.1%, but three were 13 to 15% off."}, "notes": ["The lines' areas aren't calculated.", "Scattering by magnons is left out.", "The k-points can move a metal's low modes far: in our tests a denser mesh raised one by half in one metal, and made a large imaginary one real in another.", "The remaining notes are on the crystal's structure and ground state.", "r²SCAN puts the magnetic metals Cr, Fe and Co too low in energy beside many of their compounds, so one that has been made can seem unstable, most of all where that element is among its competing phases.", "r²SCAN can give a metal moments that are too large, or that the real one lacks, and can choose the wrong order."], "caution": "Some of these results are doubtful; see the notes after them.", "structure": {"cell": {"a": 4.981, "c": 16.254}, "sites": [["Sc", "4e", 0, 0, 0.0935], ["Sc", "4f", "1/3", "2/3", 0.1563], ["Fe", "4f", "1/3", "2/3", 0.6243], ["Fe", "6g", 0.5, 0, 0], ["Fe", "6h", 0.8335, 0.667, 0.25]], "relaxed_in": "r²SCAN", "starting_structure": "a calculated one from the Materials Project"}, "values": {"lines_allowed_by_symmetry": 13, "strongest_line_cm-1": null, "strongest_line_percent_of_area": null, "strongest_line_efficiency_1e-9_per_cm_per_sr": null, "total_efficiency_1e-9_per_cm_per_sr": null, "lines": [{"frequency_cm-1": 65, "symmetry": "E2g", "kinetic_energy_and_motion": "Fe 72%, Sc 28%"}, {"frequency_cm-1": 135, "symmetry": "E1g", "kinetic_energy_and_motion": "Sc 63%, Fe 37%"}, {"frequency_cm-1": 179, "symmetry": "E2g", "kinetic_energy_and_motion": "Fe 57%, Sc 43%"}, {"frequency_cm-1": 203, "symmetry": "E1g", "kinetic_energy_and_motion": "Fe 95%"}, {"frequency_cm-1": 205, "symmetry": "E2g", "kinetic_energy_and_motion": "Fe 83%, Sc 17%"}, {"frequency_cm-1": 226, "symmetry": "E1g", "kinetic_energy_and_motion": "Fe 68%, Sc 32%"}, {"frequency_cm-1": 226, "symmetry": "A1g", "kinetic_energy_and_motion": "Fe 97%"}, {"frequency_cm-1": 233, "symmetry": "A1g", "kinetic_energy_and_motion": "Sc 97%"}, {"frequency_cm-1": 237, "symmetry": "E2g", "kinetic_energy_and_motion": "Fe 79%, Sc 21%"}, {"frequency_cm-1": 256, "symmetry": "E1g", "kinetic_energy_and_motion": "Sc 100%"}, {"frequency_cm-1": 257, "symmetry": "A1g", "kinetic_energy_and_motion": "Sc 99%"}, {"frequency_cm-1": 258, "symmetry": "E2g", "kinetic_energy_and_motion": "Sc 90%"}, {"frequency_cm-1": 295, "symmetry": "A1g", "kinetic_energy_and_motion": "Fe 99%"}], "optical_modes_by_where_symmetry_allows_them": {"Raman": "4A1g + 4E1g + 5E2g", "infrared": "5A2u + 7E1u", "neither Raman nor infrared": "A1u + A2g + 4B1g + 2B1u + 6B2u + 7E2u"}}, "ground_state": {"method": "r²SCAN", "program": "dft", "energy_above_hull_meV_per_atom": 8, "magnetic_order": "ferrimagnetic"}, "notes_on_the_results": {"notes": ["In r²SCAN the crystal has no gap, so any laser would be in resonance.", "A separate calculation of its harmonic spectrum, by frozen waves, found no imaginary mode at its own wavevectors.", "The remaining notes are on the crystal's structure and ground state.", "The crystal lies 8 meV per atom above another structure of this formula, a measured one (COD 1523284) in space group Fd-3m."]}, "run_times": {"this_property": ["r²SCAN finite-difference Γ-point phonons with their ground state (24 atoms, 300 k-points, spin-polarised): 54 min on 16 vCPUs (Intel Xeon)."]}}